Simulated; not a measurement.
{"formula": "CdTe", "space_group": "F-43m", "property": "relaxed structure and ground state", "method": {"name": "r²SCAN", "program": "VASP 6.6.1", "in_general": "The crystal is relaxed with density functional theory in VASP, a plane-wave PAW code, using r²SCAN, a meta-GGA functional, with spin. DFT starts from a learned potential's guess (PET-MAD or PET-OMat) where that lies near the starting structure, and from the starting structure too where the guess goes far. A few collinear magnetic orders are tried wherever a moment survives, and the relaxation keeps the starting symmetry unless such an order lowers it. All this is at 0 K, for perfectly ordered crystals, without zero-point energy, spin–orbit coupling, a Hubbard U or long-range dispersion forces. VASP gives the energies, forces and stresses, and our own optimiser moves the atoms and the cell, with the stress corrected for the finite cutoff.", "caveats": ["Spin–orbit coupling, which is left out, may narrow this gap. In our tests on 257 tellurides, pooled over methods from PBE and r²SCAN to hybrids and G₀W₀, it took 0.2 eV off the gap in the median, and up to 0.6."]}, "structure": {"cell": {"a": 6.554}, "sites": [["Cd", "4a", 0, 0, 0], ["Te", "4c", 0.25, 0.25, 0.25]], "relaxed_in": "r²SCAN", "starting_structure": "a measured one from the Crystallography Open Database", "before_relaxation": {"space_group": "F-43m", "cell": {"a": 6.48}, "sites": [["Cd", "4a", 0, 0, 0], ["Te", "4c", 0.25, 0.25, 0.25]]}}, "values": {"volume_Å3_per_atom": 35.19, "density_g_per_cm3": 5.66, "formation_energy_eV_per_atom": -0.572, "cohesive_energy_eV_per_atom": 2.24, "band_gap_eV": 1.16, "least_direct_gap_eV": 1.16, "magnetic_order": "none"}, "measured": ["Measured at an unlisted temperature: a = 6.480 Å (Wyckoff, Crystal Structures, volume 1, 1963; COD 9008840). The relaxed volume is 3.5% larger."], "notes_on_the_results": {"notes": ["Relaxed CdTe: space group F-43m, 2 atoms in the primitive cell, 35.19 Å³ per atom, 5.66 g/cm³", "Neighbours: Cd has 4 Te at 2.84 Å [CdTe₄ tetrahedron]. Te has 4 Cd at 2.84 Å.", "Formation energy: −0.572 eV per atom, from hcp Cd (space group P6_3/mmc) and trigonal Te (space group P3_121).", "Magnetism: no moments survive from a start with parallel spins.", "Band gap (r²SCAN): 1.16 eV, direct, at Γ. Spin–orbit coupling, which is left out, may narrow this gap. In our tests on 257 tellurides, pooled over methods from PBE and r²SCAN to hybrids and G₀W₀, it took 0.2 eV off the gap in the median, and up to 0.6."]}, "run_times": {"this_calculation": ["VASP, r²SCAN single point (2 atoms, 4×4×4 k-mesh, spin-polarised, light settings): 24 s on 4 vCPUs (AMD EPYC).", "The learned potential PET-OMat, finite-difference Hessian to precondition DFT's relaxation, 2 runs (2 atoms): 8 s each on 4 vCPUs.", "VASP, r²SCAN relaxation, 2 runs (2 atoms, 3 steps): 48 s (4×4×4 k-mesh) and 56 s (7×7×7 k-mesh) on 4 vCPUs (AMD EPYC).", "VASP, r²SCAN single point with band energies (2 atoms, 5×5×5 k-mesh, bands at 49 k-points): 61 s on 4 vCPUs (AMD EPYC).", "Together these used 14 vCPU-minutes."]}}